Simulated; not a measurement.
{"step": "dmap* + H2O* → Hdmap* + OH*", "abbreviations": {"Hdmap": "1-dimethylamino-2-propanol, C5H13NO", "dmap": "1-dimethylamino-2-propoxide, C5H12NO"}, "face": "Ni(111)", "about": "Part of a network of reactions for the thermal atomic layer deposition of Ni on itself. The slab was cut from the crystal at rev-vdW-DF2's lattice (a = 3.497 Å), and is 6.1 Å thick, with its lowest 50% of atoms held. It's a magnet in rev-vdW-DF2, with up to 0.7 μB on an atom, and the learned potentials that proposed its structures take no spin. In rev-vdW-DF2's tests of this slab with Cl, CO and an adatom, a finer k-mesh than the energies' moved an energy of adsorption by up to 0.01 eV (0.8%), a wider cell (where the site was the same) by 0.007 eV (0.4%), and more held layers by 0.01 eV (0.6%), where the percentages are of those energies' mean size. r²SCAN+rVV10 makes the clean slab a stronger magnet than rev-vdW-DF2 does (0.81 μB an atom against 0.65), and can stand apart on it: counted from CH₄ and H₂, it puts a C atom 0.48 eV higher, against at most 0.13 on the pure metals without spin.", "method": "Plane-wave PAW DFT in our DFT code. rev-vdW-DF2 made the structures and vibrations, from starts that learned potentials proposed, and r²SCAN+rVV10, optB88-vdW and RPBE are single points on those structures. optB88-vdW is close kin to rev-vdW-DF2, so their agreement shows little, and RPBE has no dispersion, so it binds large fragments too weakly. A star marks what is adsorbed. Each fragment is alone in its cell on a clean face, where a film that grows is crowded and rough. Energies are electronic, with no zero-point energy unless they say so. The slab is Ni64, with its lowest 32 atoms held, in a cell of 0.85 nm² by 25 Å, with a dipole correction. Its k-mesh is 2×2 shifted for structures and 3×3 shifted for energies, which are extrapolated from a Gaussian smearing of 0.2 eV. Each energy had a search for lower electronic states. rev-vdW-DF2's also tested for a magnet, and the other methods have spin only where it found one. Wavenumbers are with the slab held still, so by the reduced mass the stretch of a bond to one of its atoms is too low, by up to about half where that atom is much the lighter. Reactants and products are each at their lowest found, and apart, from runs that aren't among those timed here. Atoms count as bonded within 1.22 times the sum of their covalent radii plus 0.1 Å, and hollows of different stacking aren't told apart.", "search": "The learned potential PET-MAD began 18 scans and 40 guesses with the bonds half made, and refined the lowest, which it also tried at 24 other places. Another learned potential climbed from 32 copies of the lowest tops. DFT tried 1 of the lowest paths, and a lower one may exist. Moves between sites and conformers are taken to be faster than the step. One calculator jumped between all these structures, which is the likely cause of any warning on its trajectory's energy.", "known_errors": ["Against 15 barriers of small molecules on Ru, Rh, Ir and NiAl, derived from measurements (three are those of functionals that match molecular beams, one of them RPBE), the mean absolute error was 0.41 eV (46% of the mean size) in rev-vdW-DF2, 0.50 (55%) in r²SCAN+rVV10, 0.35 (39%) in optB88-vdW and 0.16 (18%) in RPBE. On average rev-vdW-DF2 put the 7 from the gas 0.56 eV (77%) too low, the 5 splittings on the surface 0.29 eV (31%) too low and the 3 recombinations 0.28 eV (22%) too high. In rev-vdW-DF2, 29 differences between them of over 0.2 eV (0.87 on average) were 58% off, and 86% had the right sign. So rev-vdW-DF2 missed our pass mark (0.2 eV and 25%, with differences under 50% off and 85% right in sign). RPBE met it. Trends between faces are barely tested. No measured case had a halogen, a precursor or a large ligand, or was on Mo or a silicide.", "A random 162 steps were searched again on PET-MAD alone, about three times as hard and from another seed. In rev-vdW-DF2 its top was over 0.1 eV lower (about 14% of a typical barrier) in 24, and that much higher in 11. Only 10 of the lower ones were converged saddles that lead to the products, and those were at most 0.5 eV lower.", "As a test of the program alone, VASP made r²SCAN+rVV10 single points on the same structures for 1099 steps of smaller fragments without spin. Its barriers differed from our DFT code's by a mean 0.004 eV (0.6% of their mean size), and by at most 0.03."], "outcome": "The top is a saddle that was converged on DFT's forces, with a negative curvature along its mode. DFT relaxations from its two sides gave the structures before and after it. Those could stop at 0.05 eV/Å, so either may be a shelf and no true minimum.", "top_above_the_reactants_eV": {"rev-vdW-DF2": 0.47, "r²SCAN+rVV10": 0.59, "optB88-vdW": 0.44, "RPBE": 0.47, "range": "0.15 eV, 30% of their mean size (0.15 eV without RPBE)"}, "reaction_energy_eV": {"rev-vdW-DF2": 0.37, "r²SCAN+rVV10": 0.5, "optB88-vdW": 0.37, "RPBE": 0.26, "range": "0.24 eV, 64% of their mean size (0.13 eV without RPBE)", "signs": "agree"}, "rates": {"about": "By transition-state theory, at kT/h over the highest in free energy of the top and the two sides, with no tunnelling, diffusion or count of equivalent paths. Where two fragments meet, a constant is per site, and is to be multiplied by both coverages. The adsorbate's atoms vibrate harmonically on a rigid slab, with imaginary modes and those under 50 cm⁻¹ raised to that, which understates the entropy of what is loosely bound.", "°C": [200, 300, 400], "forward": {"rev-vdW-DF2_zero_point_change_to_the_top_eV": -0.05, "rev-vdW-DF2_prefactor_over_the_top_at_300_°C_per_s": "2.4e+11", "log10_rate_constant_per_s": {"rev-vdW-DF2": [7.0, 7.7, 8.2], "r²SCAN+rVV10": [5.7, 6.7, 7.3], "optB88-vdW": [7.2, 7.9, 8.4], "RPBE": [7.0, 7.7, 8.2], "range": [1.5, 1.2, 1.1], "range_without_RPBE": [1.5, 1.2, 1.1]}}, "backward": {"rev-vdW-DF2_zero_point_change_to_the_top_eV": -0.03, "rev-vdW-DF2_prefactor_over_the_top_at_300_°C_per_s": "8.0e+11", "log10_rate_constant_per_s": {"rev-vdW-DF2": [11.2, 11.3, 11.3], "r²SCAN+rVV10": [11.3, 11.4, 11.4], "optB88-vdW": [11.4, 11.4, 11.5], "RPBE": [10.0, 10.3, 10.5], "range": [1.4, 1.1, 1.0], "range_without_RPBE": [0.2, 0.1, 0.2]}}}, "in_rev-vdW-DF2": {"apart": {"dmap*": "O to 3 Ni; N to 1 Ni", "H2O*": "O to 1 Ni", "Hdmap*": "N to 1 Ni", "OH*": "O to 3 Ni"}, "along_the_path": {"before": {"eV_against_the_top_on_the_structures_mesh": -0.07, "parting_O20–H22_Å": 1.06, "forming_O7–H22_Å": 1.4, "bonded": "O to 1 Ni (×2); N to 1 Ni"}, "top": {"eV_against_the_top_on_the_structures_mesh": 0.0, "parting_O20–H22_Å": 1.38, "forming_O7–H22_Å": 1.08, "bonded": "O to 1 Ni (×2); N to 1 Ni"}, "after": {"eV_against_the_top_on_the_structures_mesh": -0.07, "parting_O20–H22_Å": 1.69, "forming_O7–H22_Å": 1.01, "bonded": "O to 1 Ni; N to 1 Ni; O to 2 Ni"}}, "at_the_top": {"bonds_to_the_slab_Å": {"O7–Ni(s)": [1.97], "N11–Ni(s)": [2.19], "O20–Ni(s)": [1.95]}, "own_bonds_Å": {"C1–C5": 1.52, "C5–O7": 1.42, "C5–C8": 1.52, "C8–N11": 1.49, "N11–C12": 1.48, "N11–C16": 1.48}, "bader_charge_e": -0.5, "bader_charges_e": {"C1": 0.01, "C5": 0.52, "O7": -1.12, "C8": 0.28, "N11": -0.91, "C12": 0.29, "C16": 0.28, "O20": -1.12}, "work_function_eV": {"clean": 5.33, "with_it": 3.6}, "d_band_centre_of_the_bonded_atoms_when_clean_eV": -1.46, "moment_of_the_cell_μB": {"clean": 41.45, "with_it": 41.47}, "largest_move_of_a_slab_atom_Å": 0.26, "wavenumbers_cm-1": "53i 63 70 80 101 142 176 197 212 221 236 298 313 333 341 357 417 433 458 463 489 559 667 806 847 895 922 980 998 1054 1064 1075 1085 1124 1148 1168 1212 1257 1296 1320 1348 1356 1374 1399 1403 1406 1416 1422 1429 1434 1438 1445 1853 2850 2859 2873 2877 2897 2910 2940 2977 2982 2983 3014 3039 3633", "structure_Å": "C1 0.00 0.00 3.49; H2 -0.57 -0.40 2.64; H3 -0.64 -0.03 4.39; H4 0.87 -0.65 3.65; C5 0.45 1.42 3.19; H6 1.06 1.80 4.03; O7 1.28 1.48 2.03; C8 -0.75 2.34 3.01; H9 -1.51 1.86 2.36; H10 -1.22 2.46 4.01; N11 -0.48 3.69 2.44; C12 0.72 4.31 3.04; H13 1.62 3.75 2.75; H14 0.81 5.34 2.67; H15 0.63 4.33 4.14; C16 -1.64 4.54 2.80; H17 -2.57 4.10 2.41; H18 -1.71 4.64 3.90; H19 -1.52 5.55 2.36; O20 3.62 0.84 1.92; H21 4.32 1.37 2.34; H22 2.31 1.19 2.18; Ni(s) 0.90 1.42 0.10; Ni(s) -0.33 3.61 0.26; Ni(s) 3.46 1.42 0.06"}}, "run_times": ["a search for a fragment's poses with the learned potential PET-MAD (83 atoms): 732 s on 16 vCPUs (AMD EPYC).", "a search for a step's saddles with the learned potential PET-MAD (86 atoms): 1,718 s on 16 vCPUs (Intel Xeon).", "rev-vdW-DF2 search for a saddle and its ends in our DFT code, with the learned potential PET-MAD choosing the steps, 2 runs (86 atoms): 938 to 2,480 s each on 16 vCPUs (Intel Xeon).", "rev-vdW-DF2 relaxation of a slab in our DFT code (64 atoms): 78 s on 16 vCPUs (AMD EPYC).", "rev-vdW-DF2 single point on a slab in our DFT code, with a search for lower electronic states, 3 runs (64 to 86 atoms): 123 to 352 s each on 16 vCPUs (AMD EPYC, Intel Xeon).", "r²SCAN+rVV10 single point on a slab in our DFT code, with a search for lower electronic states, 2 runs (64 to 86 atoms): 382 to 859 s each on 16 vCPUs (AMD EPYC).", "optB88-vdW single point on a slab in our DFT code, with a search for lower electronic states, 2 runs (64 to 86 atoms): 193 to 463 s each on 16 vCPUs (AMD EPYC, Intel Xeon).", "RPBE single point on a slab in our DFT code, with a search for lower electronic states, 2 runs (64 to 86 atoms): 187 to 226 s each on 16 vCPUs (Intel Xeon).", "searches for saddles and their ends with a learned potential, and not DFT (86 atoms): 23 s on one shared H100.", "rev-vdW-DF2 force constants of an adsorbate by finite differences in our DFT code, 4 runs (86 atoms): 941 to 2,927 s each on 16 vCPUs (Intel Xeon)."]}